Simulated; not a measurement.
{"formula": "AgCdInS3", "space_group": "Cm", "property": "Raman spectrum", "method": {"name": "harmonic modes at Γ, from force constants by displacements in r²SCAN+rVV10, and Born charges and Raman tensors by perturbation theory in r²SCAN, with Placzek's formula for a powder's areas at 532 nm and 300 K, off resonance", "program": "The DFT code, with our own scripts for the modes, their symmetries and their areas", "known_error": "In our tests on 40 insulators, half of 110 measured Raman lines were met within 1.4%, and nine in ten within 7%."}, "notes": ["Strongest means of largest area. Widths aren't calculated, and a narrow line may stand taller.", "Only a few kinds of bond are examined in naming a mode's motion, so it may also stretch others.", "The remaining notes are on the crystal's structure and ground state.", "r²SCAN+rVV10 puts Cu's and Ag's filled d levels too high, so such a compound's gap is typically 0.6 to 1.1 eV too narrow, and can close."], "caution": "Some of these results are doubtful; see the notes after them.", "structure": {"cell": {"a": 13.647, "b": 4.076, "c": 5.87, "beta": 115.59}, "sites": [["Ag", "2a", 0, 0, 0], ["Cd", "2a", 0.3358, 0, 0.3373], ["In", "2a", 0.6627, 0, 0.6511], ["S", "2a", 0.167, 0, 0.9073], ["S", "2a", 0.5004, 0, 0.2547], ["S", "2a", 0.829, 0, 0.5848]], "relaxed_in": "r²SCAN+rVV10", "starting_structure": "a calculated one, made by putting other elements into a structure from the Materials Project or the Crystallography Open Database and relaxing it with the learned potential PET-OMat"}, "values": {"lines_allowed_by_symmetry": 15, "strongest_line_cm-1": null, "strongest_line_percent_of_area": null, "strongest_line_efficiency_1e-9_per_cm_per_sr": null, "total_efficiency_1e-9_per_cm_per_sr": null, "lines": [{"frequency_cm-1": 28, "symmetry": "A″", "area_percent_of_strongest": null, "kinetic_energy_and_motion": "Ag 57%, Cd 23%"}, {"frequency_cm-1": 55, "symmetry": "A″", "area_percent_of_strongest": null, "kinetic_energy_and_motion": "In 50%, Cd 34%"}, {"frequency_cm-1": 58, "symmetry": "A′", "area_percent_of_strongest": null, "kinetic_energy_and_motion": "Ag 56%, Cd 21%"}, {"frequency_cm-1": 68, "symmetry": "A′", "area_percent_of_strongest": null, "kinetic_energy_and_motion": "Ag 42%, Cd 31%, In 20%"}, {"frequency_cm-1": 122, "symmetry": "A′", "area_percent_of_strongest": null, "kinetic_energy_and_motion": "In 33%, Cd 31%, Ag 28%"}, {"frequency_cm-1": 129, "symmetry": "A′", "area_percent_of_strongest": null, "kinetic_energy_and_motion": "Cd 41%, In 32%, Ag 18%"}, {"frequency_cm-1": 205, "symmetry": "A″", "area_percent_of_strongest": null, "kinetic_energy_and_motion": "S 81%"}, {"frequency_cm-1": 225, "symmetry": "A′", "area_percent_of_strongest": null, "kinetic_energy_and_motion": "S 80%"}, {"frequency_cm-1": 231, "symmetry": "A′", "area_percent_of_strongest": null, "kinetic_energy_and_motion": "S 87%"}, {"frequency_cm-1": 255, "symmetry": "A″", "area_percent_of_strongest": null, "kinetic_energy_and_motion": "S 83%; stretches Cd–S"}, {"frequency_cm-1": 264, "symmetry": "A′", "area_percent_of_strongest": null, "kinetic_energy_and_motion": "S 85%; stretches Cd–S"}, {"frequency_cm-1": 278, "symmetry": "A″", "area_percent_of_strongest": null, "kinetic_energy_and_motion": "S 86%; stretches In–S"}, {"frequency_cm-1": 291, "symmetry": "A′", "area_percent_of_strongest": null, "kinetic_energy_and_motion": "S 93%; stretches Cd–S and In–S"}, {"frequency_cm-1": 323, "symmetry": "A′", "area_percent_of_strongest": null, "kinetic_energy_and_motion": "S 88%; stretches In–S"}, {"frequency_cm-1": 340, "symmetry": "A′", "area_percent_of_strongest": null, "kinetic_energy_and_motion": "S 88%; stretches In–S"}], "optical_modes_by_where_symmetry_allows_them": {"Raman and infrared": "10A′ + 5A″"}, "mean_electronic_permittivity": 6.39}, "ground_state": {"method": "r²SCAN+rVV10", "program": "dft", "energy_above_hull_meV_per_atom": 20, "magnetic_order": "none"}, "notes_on_the_results": {"notes": ["In r²SCAN+rVV10 the least direct gap is only 0.58 eV, under our limit of 0.7 eV, below which a response of third order depends strongly on the gap, and may not be converged. So the lines' areas are unsettled, and nothing that rests on them counts as a value.", "Its lines under 50 cm⁻¹ aren't counted among the strongest, in the shares or in the efficiencies. They lie close to the laser's own line, and their areas go nearly as the inverse square of an unsure frequency. As calculated, and in percent of the strongest line above 50 cm⁻¹, the area is 33 at 28 cm⁻¹.", "By the unsettled areas, the line of largest area above 50 cm⁻¹, at 231 cm⁻¹ and of symmetry A′, has an efficiency of 1503 × 10⁻⁹ per cm and steradian, and 16% of the area of all the transverse lines above 50 cm⁻¹. Together, they have 9606 × 10⁻⁹ per cm and steradian.", "The line at 291 cm⁻¹ is 91% as strong as the strongest, so a small error could make them change places.", "In the vibration at 231 cm⁻¹, with the largest move of an atom taken as 0.1 Å, the first-order changes of length include −0.02 to +0.03 Å for In–S (2.42 to 2.52 Å long, and changing most at 2.52), −0.01 to +0.05 Å for Cd–S (2.49 to 2.58 Å long, and changing most at 2.53) and −0.10 to 0.00 Å for Ag–S (2.53 to 2.56 Å long, and changing most at 2.54).", "For the three strongest lines above 50 cm⁻¹ by the unsettled areas, the sites with at least 15% of the kinetic energy are: S3 (74%) in the A′ line at 231 cm⁻¹; S1 (70%) in the A′ line at 291 cm⁻¹; S2 (81%) in the A′ line at 340 cm⁻¹. An element's sites are numbered in the structure's order.", "With a least direct gap of only 0.58 eV in r²SCAN+rVV10, the Raman strengths are rough, and in our test a gap of 1.2 eV gave ZnO the wrong strongest line. They grow fast as a gap narrows, so any error in the gap shows in them, and a laser of 2.33 eV that is near the real gap, or above it, gives other strengths, by resonance.", "Polar modes are given at their transverse frequencies, with only the Raman area that is scattered within about 15 cm⁻¹ of those. Their longitudinal and oblique waves scatter at other frequencies, up to 356 cm⁻¹, and are left out of the lines, the total and the shares.", "A separate calculation of its harmonic spectrum, by frozen waves, found no imaginary mode at its own wavevectors."]}, "run_times": {"this_property": ["r²SCAN+rVV10 finite-difference Γ-point phonons with their ground state (6 atoms, 243 k-points): 4.0 min on 4 vCPUs (Intel Xeon 6975P-C).", "r²SCAN DFPT permittivity and Born charges with their ground state (6 atoms, 243 k-points, further k-points of its own for the field's response): 4.7 min on 4 vCPUs (Intel Xeon Platinum 8488C).", "r²SCAN DFPT Raman tensors and χ⁽²⁾ with their ground state (6 atoms, 144 k-points, 700-point k-mesh for the density and further k-points of its own for the field's response): 7.0 min on 16 vCPUs (AMD EPYC).", "Together these used 2.5 vCPU-hours."]}}